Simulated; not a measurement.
{"formula": "Sr3Cu2Fe2O5S2", "space_group": "I4/mmm", "property": "lattice thermal conductivity", "of": {"temperature_K": 600}, "method": {"name": "the phonons' Boltzmann equation with three-phonon, four-phonon and isotope scattering but none by spins, and wave-like tunnelling between branches, on forces from r²SCAN", "program": "The DFT code, phono3py 4.13 and FourPhonon 1.3, with our own scripts for the force constants", "known_error": "In our tests near 300 K, some in PBEsol, crystals that were too anharmonic for this method or had imaginary modes came out at 0.3 to 4 times the measured value."}, "notes": ["The crystal is taken as perfectly ordered, and any mixing of its elements on one kind of site, as in a solid solution, would usually lower the conductivity, and greatly if their masses differ widely.", "An element's sites are numbered in the order in which the structure lists them.", "Wavevectors q are in the reciprocal axes of the conventional cell.", "The remaining notes are on the crystal's structure and ground state.", "r²SCAN can choose the wrong magnetic order, or give one to a crystal that really has none."], "caution": "Some of these results are doubtful; see the notes after them.", "structure": {"cell": {"a": 3.901, "c": 26.477}, "sites": [["Sr", "2a", 0, 0, 0], ["Sr", "4e", 0, 0, 0.1414], ["Cu", "4d", 0, 0.5, 0.25], ["Fe", "4e", 0, 0, 0.4291], ["O", "2b", 0, 0, 0.5], ["O", "8g", 0, 0.5, 0.0811], ["S", "4e", 0, 0, 0.3028]], "relaxed_in": "r²SCAN", "starting_structure": "a calculated one from the Materials Project"}, "values": {"conductivity_W_per_m_K": null}, "ground_state": {"method": "r²SCAN", "program": "dft", "energy_above_hull_meV_per_atom": 0, "magnetic_order": "antiferromagnetic"}, "notes_on_the_results": {"notes": ["The conductivity isn't settled, since at 600 K the calculated widths of its phonons are on average 18.5% of their frequencies, counting none as over 100%, and we trust this perturbation theory only up to 8%. Without four-phonon scattering, whose calculated rates are unsure once they are so high, the mean width would be 8.6%. The fitted force constants give no imaginary phonon.", "The solution itself came to 1.19 W/(m K), as a mean over directions. That and the figures below may be far off, and count as no values. In our tests, crystals that were too anharmonic mostly came out at 0.4 to 0.9 times their measured conductivities, but CuI at 4 times. The force constants were fitted to the forces in 38 randomly displaced supercells, with Born charges found by perturbation theory with PBEsol+U, on the crystal as relaxed in that, with a U of 3.5 eV on Fe.", "By direction, the solution came to 1.41 W/(m K) in the plane of a and b, and 0.75 along c. These values by direction aren't settled, since the mesh of phonons is too coarse for them.", "The forces are those of the antiferromagnetic state that was calculated, at 0 K. Its spins then have less symmetry than the crystal, so the fit averages the force constants over their domains, and misses the harmonic forces by 0.8%. Heat that the spins carry is left out, and so is their scattering of phonons. That scattering would lower the lattice's part, above all where the spins are disordered. In our test at 300 K, MnF₂, MnO and MnTe, and NiO and Fe₂O₃ with a U, came out at 0.7 to 1.4 times their measured conductivities, but Cr₂O₃ at 3.4 times.", "The heat capacity is 2.77 MJ/(m³ K). In displacements as large as classical thermal motion's, the cubic forces are 25% of the harmonic ones. The strongest bonds set that figure, which says little of a loosely held atom. Over all the modes, most of which carry little heat, the phonons' widths are on average 18.5% of their frequencies, and would be 8.6% without four-phonon scattering. Four-phonon collisions make 27% of the scattering of those that carry the heat.", "Half of the heat is carried by phonons below 143 cm⁻¹, and nine tenths below 441, in a spectrum that reaches 754 and whose widest gap runs from 631 to 709. Half is carried by free paths of over 0.70 nm, in modes that hold 7.7% of the heat capacity. Half is carried by phonons that are faster than 2.6 km/s, and half by those that live longer than 0.42 ps. These medians follow whichever modes still carry the heat, so more scattering can raise them.", "By frequency, in steps of 50 cm⁻¹ from zero, the shares of the heat are 29, 9, 13, 3, 10, 7, 11, 4, 6 and 5%, with 4% above 500. By branch, counted from the lowest at each wavevector, the first 6 carry 13, 9, 11, 1, 1 and 0%, and the other 36 together 64%.", "These are the 8 modes with the largest shares of the heat on this mesh of 486 wavevectors, each with its number of equivalent wavevectors, its frequency, speed and lifetime, and their joint share: branch 3 at q = (0, 0, 1/3), ×2, 20 cm⁻¹, 4.8 km/s, 35 ps, 7.3%; branch 1 at q = (1/9, 0, 1/3), ×8, 30 cm⁻¹, 2.8 km/s, 5.5 ps, 4.2%; branch 1 at q = (1/9, 0, 0), ×4, 30 cm⁻¹, 3.0 km/s, 5.6 ps, 3.0%; branch 2 at q = (1/9, 0, 1/3), ×8, 35 cm⁻¹, 2.8 km/s, 2.4 ps, 1.8%; branch 2 at q = (1/9, 0, 0), ×4, 33 cm⁻¹, 2.9 km/s, 3.5 ps, 1.7%; branch 3 at q = (0, 0, 2/3), ×2, 40 cm⁻¹, 4.5 km/s, 7.5 ps, 1.6%; branch 1 at q = (1/9, 0, 2/3), ×8, 33 cm⁻¹, 2.1 km/s, 4.0 ps, 1.2%; branch 2 at q = (0, 0, 1/3), ×2, 13 cm⁻¹, 3.2 km/s, 14 ps, 1.2%. The modes nearest Γ also stand for the longer waves that the mesh misses, so their shares, and those of the lowest frequencies, depend on the mesh. The four-phonon rates are sampled at random, so the lifetime and share of a mode that is scattered mostly that way can be far off.", "It would be 34% higher without four-phonon scattering, the same with one isotope of each element, and the same by relaxation times, which treat every collision as resisting the flow. Tunnelling between modes gives 43% of it, or 0.51 W/(m K), which is left out of the shares of the heat above. In grains of 100 nm, whose walls scatter every phonon, it is 1.14 W/(m K), or 96% as much. Of the heat in those grains, tunnelling aside, half is carried below 192 cm⁻¹ and nine tenths below 446, and the lowest three branches carry 29%. Tunnelling isn't calculated again for the mean values without four-phonon scattering, with one isotope of each element and in grains, but is held at 0.51 W/(m K).", "By the fitted force constants, the lowest optical mode at Γ is 61 cm⁻¹, moving the atoms mostly perpendicular to c, with 64% of its kinetic energy on Cu and 23% on Sr (21% on Sr1); and the lowest mode of the waves that double the cell, at the zone-boundary point q = (0, 0, 1), is 36 cm⁻¹, moving the atoms mostly perpendicular to c, with 55% of its kinetic energy on Sr (27% on Sr2 and 27% on Sr1), 25% on Fe and 16% on O (12% on O2). Under 40 cm⁻¹ the fit can be off by tens of cm⁻¹, and can hide a weak instability.", "At 600 K its phonons are strongly damped. Heat then also shifts their frequencies, which is left out, and can change the value by a third or more.", "A separate calculation of its harmonic spectrum, by frozen waves, found no imaginary mode at its own wavevectors.", "The remaining notes are on the crystal's structure and ground state.", "Without a U, the gap in r²SCAN of a compound with moments on an open d shell can be several times too narrow."]}, "run_times": {"this_property": ["Drawing of randomly displaced supercells: 2 s on 4 vCPUs (AMD EPYC).", "r²SCAN single point, 42 runs (spin-polarised): from 53 s (84 atoms, 6 k-points) to 9.8 min (140 atoms, 20 k-points) on 16 vCPUs (AMD EPYC), summing to 1.7 h.", "PBEsol+U single point (28 atoms, 20 k-points, spin-polarised): 28 s on 4 vCPUs (AMD EPYC).", "PBEsol+U single point, 2 runs (28 atoms, spin-polarised): 29 s (100 k-points) and 38 s (160 k-points) on 16 vCPUs (AMD EPYC).", "PBEsol+U relaxation (28 atoms, 60 k-points, spin-polarised, 6 steps): 32 s on 16 vCPUs (AMD EPYC).", "PBEsol+U single point with band energies, 2 runs (28 atoms, 100 k-points, spin-polarised): 39 s (bands at 39 k-points) and 55 s (bands at 83 k-points) on 16 vCPUs (AMD EPYC).", "PBEsol+U DFPT permittivity and Born charges with their ground state (28 atoms, 60 k-points, 288-point k-mesh for the field's response in a reduced basis, spin-polarised): 13 min on 32 vCPUs (AMD EPYC).", "phono3py and FourPhonon, phonon Boltzmann transport with three-phonon scattering and randomly sampled four-phonon processes, after a fit of force constants to given forces (14 atoms, 486 three-phonon q-points): 3.2 min on 16 vCPUs (Intel Xeon).", "Together these used 37 vCPU-hours."]}}